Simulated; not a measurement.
{"material": "amorphous SiO₂/largely crystalline HfO₂ with an oxide layer of 75% Sr and 25% Mg", "family": "dipole layers between amorphous silica and largely crystalline hafnia", "design": {"dopant": "Mg", "codopant": "Sr", "share": 75}, "added_cations_1e14_per_cm2": {"Mg": 1.81, "Sr": 5.44}, "method": "Learned potentials made this structure. NEP89 quenched the two films, and PET-MAD relaxed them, and then, with every mass set to 25 u, melted the middle of the stack at 5000 K, held it at 3200 K for 4.5 ps, cooled it to 1400 K in 9 ps and then to 100 K, and relaxed it. r²SCAN at 500 eV (PAW, Γ point, dipole correction) then relaxed it for up to 12 steps, towards 0.12 eV/Å. Atoms tagged 0 stayed where the potentials put them, and those tagged 2 moved as one body. The undoped stacks' and crystalline oxides' values were calculated beforehand in the DFT code, with the same PAW files. A threshold shift is the vacuum step of a blank, which is the same stack with a layer of HfO₂, less this stack's.", "check_against_measurements": "This method missed its check: for six elements, differences between mean shifts were 0.32 V off, where 0.25 was allowed and predicting no change gives 0.44. That supports a large change's direction, and not its size. The other quantities are unchecked. Measured with Sr alone, in other stacks: the most negative of five caps of unknown dose (Kirsch et al., Applied Physics Letters, 2008), whose shifts were 0.25 to 0.6 V in size (Sivasubramani et al., VLSI Symposium 2007).", "limits": "There is no silicon channel, gate metal or fixed charge, and the layer was put at the interface by hand. The potentials have no explicit long-range electrostatics. PET-MAD's energies favour large dipoles more than r²SCAN's do, so it probably exaggerates differences between layers. The slab's free faces can set its gap. The melt's height is fixed by an assumed volume for each oxide, which the added thickness mostly repeats.", "note": "This is one small glass. Its step scatters from glass to glass by 0.6 to 1.2 V, depending on the layer, so only the mean of many is a prediction. A state's shares are as the DFT code divides it among the atoms, and another division would give other shares.", "zero_of_the_shifts": "The blank only adds HfO₂ to HfO₂, which should shift nothing, yet its vacuum step lies 0.26 ± 0.05 V from that of the stack with no layer, for an unknown cause. So the zero of these shifts is unsure by about that much, and those from the blank were mostly more negative than the measured ones.", "threshold_shift_of_all_cells_V": {"mean": -1.016, "standard_error": 0.078, "cells": 127, "mean_from_the_stack_with_no_layer": -0.744}, "r2SCAN": {"vacuum_step_hafnia_less_silica_eV": -0.717, "slab_gap_eV": 3.736, "highest_filled_state_shares": {"Si": 0.0, "O": 0.96, "Hf": 0.04, "Sr": 0.0, "Mg": 0.0}, "lowest_empty_state_shares": {"Si": 0.0, "O": 0.41, "Hf": 0.59, "Sr": 0.0, "Mg": 0.0}, "threshold_shift_V": -1.588, "largest_force_left_eV_per_angstrom": 0.056, "dopants": {"Mg": {"effective_coordination_number": 3.9, "oxygen_bond_angstrom": 1.974, "share_of_its_oxygens_on_Si": 0.5, "share_of_its_oxygens_on_Hf": 0.62}, "Sr": {"effective_coordination_number": 4.91, "oxygen_bond_angstrom": 2.53, "share_of_its_oxygens_on_Si": 0.66, "share_of_its_oxygens_on_Hf": 0.41}}, "Si_O_Si_bridges": 43, "oxygens_on_one_Si": 11, "O_O_bonds": 0}, "structure_from_the_learned_potentials": {"cell_angstrom": [10.5, 10.5, 29.0], "elements": "Si O Si Si Si O O Si O O Si O O O O O Si O Si O O O O Si O Si Si O O O O Si O O O Si Si Si O O O Si Si Si Si O Si O O O O O O Si O O Si O O O O O O O O O Si O O Si O O Hf Hf O O O O Hf O Hf O O O O O O O Hf O O O O Hf Hf O O O Hf Hf O O Hf Hf O O O Hf O O O O O O O Hf Hf O Hf O O O O O O O O Hf O Hf O Hf Hf O O Hf O Hf O Hf O Hf Hf O Sr Mg Sr O Mg O Sr Sr Sr O O O O O O Sr", "tags": "0001010000011000011101010110001101000011101101101010110000110100111010112122212111221112112122221221222122112211222122111122111212112112212211111111111111111111", "positions_angstrom": [[4.517, 4.554, 6.269], [3.075, 4.313, 6.963], [4.161, 9.939, 6.286], [4.356, 5.793, 10.585], [8.043, 7.101, 6.352], [4.358, 0.514, 10.305], [4.951, 3.144, 5.613], [3.866, 0.668, 8.767], [1.1, 3.578, 8.629], [8.564, 9.489, 8.718], [5.426, 1.963, 6.63], [5.43, 8.562, 12.145], [1.17, 4.077, 12.306], [9.339, 2.092, 8.358], [1.422, 2.11, 6.522], [8.844, 5.83, 5.756], [1.598, 0.598, 7.103], [7.739, 7.093, 14.718], [5.74, 0.979, 11.205], [8.767, 7.847, 12.275], [9.036, 8.365, 6.414], [3.324, 6.943, 10.571], [6.899, 2.22, 7.195], [0.924, 8.423, 14.418], [2.257, 0.732, 8.581], [8.393, 8.224, 13.868], [5.845, 9.584, 13.286], [7.51, 6.721, 7.85], [4.508, 1.939, 7.984], [8.569, 0.456, 6.461], [0.818, 7.416, 13.109], [10.33, 7.524, 11.791], [5.689, 4.797, 7.376], [5.755, 2.606, 11.125], [2.621, 10.382, 6.067], [6.006, 6.187, 8.148], [9.541, 4.578, 6.471], [8.461, 1.982, 6.976], [7.435, 9.578, 13.694], [5.775, 6.215, 9.744], [0.966, 1.396, 12.065], [9.264, 9.726, 7.25], [4.513, 3.594, 11.367], [3.796, 8.927, 15.479], [1.624, 3.633, 7.076], [5.407, 0.584, 12.758], [1.885, 2.693, 12.632], [5.227, 0.574, 5.815], [1.71, 2.085, 14.193], [0.638, 4.596, 6.212], [3.403, 2.717, 12.171], [5.017, 7.252, 7.428], [9.675, 1.286, 14.145], [0.617, 0.922, 13.648], [9.304, 4.631, 8.105], [4.519, 5.859, 5.278], [5.155, 7.275, 5.801], [0.322, 10.137, 7.295], [0.342, 8.754, 10.927], [7.076, 0.299, 10.706], [6.736, 7.377, 5.417], [3.251, 10.216, 16.342], [4.384, 8.617, 5.38], [4.37, 9.854, 7.926], [9.773, 3.474, 10.564], [4.852, 5.064, 12.028], [10.135, 4.518, 11.835], [8.979, 3.137, 5.954], [1.298, 10.008, 13.916], [10.008, 3.449, 8.99], [3.942, 4.284, 9.987], [9.129, 4.301, 13.006], [3.678, 2.956, 22.202], [2.164, 5.906, 19.634], [8.921, 1.545, 21.716], [3.68, 1.583, 23.676], [1.931, 4.074, 21.899], [2.022, 7.291, 18.249], [0.179, 2.959, 22.197], [6.998, 2.943, 20.126], [3.282, 9.041, 18.287], [5.754, 4.569, 17.173], [5.426, 1.545, 21.716], [3.676, 6.843, 23.647], [4.135, 2.795, 20.035], [10.211, 8.037, 19.897], [5.58, 1.977, 17.964], [1.933, 9.33, 21.888], [5.518, 7.278, 19.614], [4.233, 5.568, 19.421], [7.178, 4.404, 23.72], [0.335, 5.398, 20.176], [3.675, 4.401, 23.722], [0.182, 8.213, 22.168], [5.426, 5.552, 23.285], [8.927, 4.07, 21.905], [10.114, 0.332, 19.874], [3.684, 9.639, 23.706], [8.931, 0.289, 23.293], [8.724, 9.477, 19.545], [5.426, 4.071, 21.91], [0.18, 4.404, 23.714], [7.181, 8.21, 22.172], [5.541, 4.044, 19.168], [0.178, 6.843, 23.64], [5.424, 6.798, 21.694], [3.396, 0.258, 19.506], [9.042, 5.953, 19.685], [5.436, 9.328, 21.89], [1.931, 6.803, 21.689], [8.973, 4.111, 18.741], [7.352, 2.768, 15.304], [7.176, 1.585, 23.677], [0.183, 9.641, 23.706], [0.18, 1.584, 23.667], [8.816, 2.102, 19.518], [3.682, 8.211, 22.169], [7.176, 6.844, 23.648], [5.62, 2.9, 16.202], [3.605, 7.927, 20.092], [5.325, 9.244, 18.756], [0.922, 7.689, 15.876], [8.922, 6.8, 21.69], [7.185, 9.64, 23.711], [6.842, 5.683, 19.429], [1.849, 4.688, 18.041], [0.286, 2.704, 19.999], [1.93, 5.552, 23.278], [10.166, 4.057, 15.938], [7.176, 2.957, 22.203], [7.367, 0.468, 19.599], [5.32, 0.898, 19.641], [8.928, 5.551, 23.28], [9.426, 6.571, 17.848], [7.321, 8.088, 20.13], [5.433, 0.289, 23.294], [1.934, 1.547, 21.714], [0.206, 3.531, 17.712], [8.931, 9.328, 21.888], [1.934, 0.289, 23.292], [5.133, 9.424, 14.732], [1.463, 1.022, 19.428], [0.198, 8.119, 17.709], [4.061, 7.841, 16.67], [2.746, 5.767, 16.084], [2.629, 1.624, 16.039], [9.548, 0.341, 10.443], [1.58, 1.958, 17.658], [9.124, 3.153, 14.514], [3.825, 3.067, 15.556], [2.89, 8.81, 11.799], [8.325, 0.36, 15.95], [8.018, 5.432, 16.292], [9.312, 1.822, 17.659], [9.742, 8.883, 14.516], [9.046, 9.291, 17.625], [1.364, 9.765, 18.296], [2.791, 8.238, 14.384], [10.256, 6.007, 11.173], [7.089, 8.372, 10.327]]}, "structure_after_r2SCAN": {"cell_angstrom": [10.5, 10.5, 29.0], "elements": "Si O Si Si Si O O Si O O Si O O O O O Si O Si O O O O Si O Si Si O O O O Si O O O Si Si Si O O O Si Si Si Si O Si O O O O O O Si O O Si O O O O O O O O O Si O O Si O O Hf Hf O O O O Hf O Hf O O O O O O O Hf O O O O Hf Hf O O O Hf Hf O O Hf Hf O O O Hf O O O O O O O Hf Hf O Hf O O O O O O O O Hf O Hf O Hf Hf O O Hf O Hf O Hf O Hf Hf O Sr Mg Sr O Mg O Sr Sr Sr O O O O O O Sr", "tags": "0001010000011000011101010110001101000011101101101010110000110100111010112122212111221112112122221221222122112211222122111122111212112112212211111111111111111111", "positions_angstrom": [[4.517, 4.554, 6.269], [3.075, 4.313, 6.963], [4.161, 9.939, 6.286], [4.308, 5.863, 10.559], [8.043, 7.101, 6.352], [4.311, 0.531, 10.311], [4.951, 3.144, 5.613], [3.866, 0.668, 8.767], [1.1, 3.578, 8.629], [8.564, 9.489, 8.718], [5.426, 1.963, 6.63], [5.321, 8.65, 12.168], [1.052, 4.23, 12.306], [9.339, 2.092, 8.358], [1.422, 2.11, 6.522], [8.844, 5.83, 5.756], [1.598, 0.598, 7.103], [7.561, 7.169, 14.518], [5.654, 1.052, 11.224], [8.71, 8.067, 12.182], [9.036, 8.365, 6.414], [3.337, 7.063, 10.513], [6.899, 2.22, 7.195], [0.802, 8.558, 14.384], [2.257, 0.732, 8.581], [8.278, 8.344, 13.792], [5.725, 9.672, 13.311], [7.51, 6.721, 7.85], [4.508, 1.939, 7.984], [8.569, 0.456, 6.461], [0.707, 7.531, 13.083], [10.266, 7.644, 11.736], [5.689, 4.797, 7.376], [5.625, 2.674, 11.117], [2.621, 10.382, 6.067], [6.006, 6.187, 8.148], [9.541, 4.578, 6.471], [8.461, 1.982, 6.976], [7.322, 9.702, 13.672], [5.755, 6.219, 9.737], [0.804, 1.547, 12.022], [9.264, 9.726, 7.25], [4.385, 3.667, 11.353], [3.632, 9.127, 15.478], [1.624, 3.633, 7.076], [5.296, 0.672, 12.771], [1.732, 2.823, 12.614], [5.227, 0.574, 5.815], [1.504, 2.224, 14.165], [0.638, 4.596, 6.212], [3.254, 2.81, 12.151], [5.017, 7.252, 7.428], [9.459, 1.434, 14.058], [0.417, 1.071, 13.602], [9.304, 4.631, 8.105], [4.519, 5.859, 5.278], [5.155, 7.275, 5.801], [0.322, 10.137, 7.295], [0.352, 8.836, 10.867], [6.992, 0.38, 10.716], [6.736, 7.377, 5.417], [3.048, 10.438, 16.269], [4.384, 8.617, 5.38], [4.37, 9.854, 7.926], [9.737, 3.545, 10.546], [4.762, 5.129, 12.005], [10.024, 4.642, 11.789], [8.979, 3.137, 5.954], [1.079, 10.147, 13.841], [10.008, 3.449, 8.99], [3.84, 4.367, 9.967], [8.95, 4.429, 12.893], [3.348, 3.184, 22.109], [1.826, 6.109, 19.578], [8.591, 1.773, 21.624], [3.35, 1.812, 23.584], [1.6, 4.302, 21.807], [1.698, 7.538, 18.254], [-0.151, 3.187, 22.104], [6.648, 3.161, 20.03], [2.952, 9.287, 18.258], [5.432, 4.795, 17.066], [5.096, 1.773, 21.623], [3.346, 7.071, 23.554], [3.804, 3.043, 19.942], [9.876, 8.251, 19.779], [5.241, 2.192, 17.862], [1.603, 9.558, 21.795], [5.202, 7.521, 19.512], [3.903, 5.814, 19.288], [6.848, 4.632, 23.628], [-0.014, 5.609, 20.102], [3.345, 4.629, 23.629], [-0.149, 8.442, 22.075], [5.096, 5.78, 23.193], [8.596, 4.299, 21.812], [9.797, 0.555, 19.796], [3.354, 9.868, 23.613], [8.601, 0.517, 23.201], [8.411, 9.71, 19.449], [5.096, 4.3, 21.817], [-0.15, 4.632, 23.622], [6.851, 8.438, 22.08], [5.209, 4.28, 19.079], [-0.153, 7.072, 23.547], [5.094, 7.027, 21.601], [3.059, 0.502, 19.449], [8.714, 6.197, 19.586], [5.105, 9.556, 21.798], [1.6, 7.031, 21.597], [8.634, 4.339, 18.639], [7.053, 2.947, 15.2], [6.845, 1.814, 23.585], [-0.148, 9.869, 23.613], [-0.15, 1.813, 23.574], [8.481, 2.336, 19.426], [3.352, 8.439, 22.077], [6.845, 7.072, 23.556], [5.329, 3.111, 16.119], [3.309, 8.173, 20.022], [5.003, 9.527, 18.719], [0.823, 7.85, 15.851], [8.592, 7.028, 21.598], [6.855, 9.868, 23.619], [6.513, 5.913, 19.334], [1.515, 4.927, 17.971], [-0.044, 2.933, 19.898], [1.6, 5.78, 23.186], [9.832, 4.224, 15.845], [6.845, 3.185, 22.11], [7.054, 0.699, 19.494], [5.01, 1.121, 19.558], [8.598, 5.779, 23.188], [9.142, 6.772, 17.732], [7.006, 8.314, 20.029], [5.103, 0.517, 23.202], [1.604, 1.775, 21.622], [-0.114, 3.758, 17.631], [8.6, 9.557, 21.796], [1.604, 0.518, 23.199], [5.034, 9.54, 14.774], [1.136, 1.256, 19.347], [-0.097, 8.326, 17.604], [3.832, 8.06, 16.7], [2.66, 5.917, 16.136], [2.385, 1.834, 16.028], [9.456, 0.356, 10.483], [1.272, 2.201, 17.58], [8.837, 3.307, 14.408], [3.532, 3.312, 15.481], [2.8, 8.891, 11.778], [8.052, 0.559, 15.879], [7.742, 5.598, 16.207], [8.992, 2.026, 17.58], [9.601, 8.949, 14.515], [8.739, 9.487, 17.532], [1.045, 10.014, 18.171], [2.662, 8.456, 14.341], [10.154, 6.13, 11.123], [6.937, 8.458, 10.299]]}, "run_times": ["melt and quench of 2 cells with the learned potential PET-MAD, 64 runs (160 atoms): 2,063 to 6,401 s each on 4 vCPUs (AMD EPYC, Intel Xeon).", "r²SCAN relaxation, 127 runs (160 atoms): 87 to 799 s each on 16 vCPUs (AMD EPYC, Intel Xeon).", "HSE06 single point, 4 runs (160 atoms): 402 to 529 s each on 16 vCPUs (AMD EPYC)."]}